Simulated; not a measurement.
{"formula": "MgCo6SbAs3", "space_group": "P-6m2", "property": "altermagnetism and spin splitting", "method": {"name": "r²SCAN", "program": "dft", "known_error": "Its classing of a given order agreed with a second analysis for all 137 antiferromagnets in our tests, so it is as sure as the calculated order and structure."}, "notes": ["The values leave out spin–orbit coupling.", "The remaining notes are on the crystal's structure and ground state.", "r²SCAN puts the magnetic metals Cr, Fe and Co too low in energy beside many of their compounds, so one that has been made can seem unstable, most of all where that element is among its competing phases.", "r²SCAN can give a metal moments that are too large, or that the real one lacks, and can choose the wrong order."], "caution": "The crystal's structure or ground state is in some doubt; see the notes after the results.", "structure": {"cell": {"a": 6.98, "c": 3.589}, "sites": [["Mg", "1a", 0, 0, 0], ["Co", "3j", 0.5429, 0.4571, 0], ["Co", "3k", 0.1932, 0.8068, 0.5], ["Sb", "1c", "1/3", "2/3", 0], ["As", "3k", 0.8183, 0.1817, 0.5]], "relaxed_in": "r²SCAN", "starting_structure": "a calculated one from the Open Quantum Materials Database"}, "values": {"is_altermagnet": false, "largest_spin_moment_within_a_sphere_μB": 1.18}, "ground_state": {"method": "r²SCAN", "program": "dft", "energy_above_hull_meV_per_atom": 163, "magnetic_order": "antiferromagnetic", "kind_of_order_is_decided_in_this_method": false}, "notes_on_the_results": {"notes": ["In the calculated order, spins are opposed in 2/3 of the Co1–Co1 pairs at 2.59 Å and in none of the Co1–Co2 pairs at 2.87 Å. An element's sites are numbered as they come in the structure. The real crystal's pattern can be another.", "It isn't an altermagnet, since a translation takes one spin's atoms to the other's, which makes the two spins' bands the same at every k-point. None of the orders that were searched is one.", "The remaining notes are on the crystal's structure and ground state.", "The magnetic order is undecided, since the lowest states are too close to rank with confidence.", "In its magnetic order, a distortion shifts atoms by up to 0.02 Å, which is averaged out in the structure that is given."]}}